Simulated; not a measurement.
{"formula": "Pt", "space_group": "Fm-3m", "property": "sound speeds, the Debye temperature, and rough estimates of the thermal conductivity", "method": {"name": "Christoffel's equation for sound, starting from the crystal as relaxed in revPBE+D3", "program": "dft", "run_in": "revPBE+D3", "by_quantity": ["Debye temperature, longitudinal speed of sound, transverse speed of sound: revPBE+D3, from the elastic constants"], "in_general": "The elastic constants, from strained cells in the ground state's own method, give the speeds and the Debye temperature. Cahill's model gives the conductivity of a glass, and Slack's formula a rough one for the crystal, with no scattering calculated and the anharmonicity guessed from Poisson's ratio. In our test on 51 measured crystals, with r²SCAN's elastic constants, Slack's was typically off by a factor of 2.6, either way. The ground state's own program gives the stresses. Our own scripts fit the elastic constants to them, and apply the published formulas."}, "values": {"longitudinal_sound_speed_of_a_polycrystal_in_km/s": 4.2, "shear_sound_speed_of_a_polycrystal_in_km/s": 1.79, "Debye_mean_of_the_sound_speeds_in_km/s": 2.02, "highest_sound_speed_in_any_direction_in_km/s": 4.29, "lowest_sound_speed_in_any_direction_in_km/s": 1.57, "acoustic_impedance_of_a_polycrystal_in_MRayl": 91.2, "Debye_temperature_from_the_elastic_constants_in_K": 244, "least_lattice_thermal_conductivity_at_300_K_by_Cahill's_model_in_W/(m_K)": 0.67, "lattice_thermal_conductivity_at_300_K_by_Slack's_formula_in_W/(m_K)": null}, "structure": {"cell": {"a": 3.906}, "sites": [["Pt", "4a", 0, 0, 0]], "relaxed_in": "revPBE+D3", "starting_structure": "a measured one from the Crystallography Open Database"}, "notes_on_the_results": {"notes": ["Sound, from the elastic constants by the DFT code's revPBE+D3: in a polycrystal 4.20 km/s lengthwise and 1.79 in shear, from a bulk modulus of 290 GPa, a shear modulus of 69.5 GPa and a density of 21.74 g/cm³. Its acoustic impedance is 91.2 MRayl.", "The three waves' speeds in km/s are 4.08, 1.95 and 1.95 along a. Over all directions they range from 1.57 to 4.29.", "Debye temperature: 244 K, from a mean speed of 2.02 km/s, which is over the single crystal's directions and weights the slowest waves most.", "Cahill's model gives 0.67 W/(m K) at 300 K for the conductivity that its lattice would have as a glass, which is roughly the least that it could have.", "In revPBE+D3 it is a metal, whose electrons carry and scatter heat, so Slack's estimate is left out."]}, "run_times": {"this_calculation": ["revPBE+D3 relaxation in a fixed cell for the elastic constants, 2 runs (1 atom, 29×29×29 k-mesh, 1 step): 6 s each on 4 vCPUs (AMD EPYC)."]}}